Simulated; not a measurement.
{"formula": "ZnAl2Se2S2", "space_group": "C2", "property": "lattice thermal conductivity", "of": {"temperature_K": 300}, "method": {"name": "the phonons' Boltzmann equation with three-phonon, four-phonon and isotope scattering, and wave-like tunnelling between branches, on forces from r²SCAN", "program": "The DFT code, phono3py 4.13 and FourPhonon 1.3, with our own scripts for the force constants", "known_error": "In our test of r²SCAN near 300 K on 44 crystals that are bonded in three dimensions, it lay typically 13% above single crystals' measured values and 50% above polycrystals', and one in ten was off by a factor of 2."}, "notes": ["Se and S are ordered here on sites with like surroundings, over which a real sample may mix them at random. The conductivity is the ordered model's. Scattering by disorder is left out, so the disordered alloy's may be several times lower, above all where it mixes unlike masses.", "The conductivity is a mean over directions, for the perfect lattice as it is at 0 K, whether or not that survives to this temperature.", "The force constants were fitted to the forces in 206 randomly displaced supercells, with Born charges found by perturbation theory with r²SCAN.", "The strongest bonds set the cubic forces' share, which says little of a loosely held atom.", "The carriers' medians are weighted by the heat that each mode carries, and that of the free path needn't be the product of the other two. These medians follow whichever modes still carry the heat, so more scattering can raise them.", "Branches are counted from the lowest at each wavevector.", "The phonons' mesh has 1,638 wavevectors, and a listed mode's share of the heat is that of all its equivalent wavevectors together. The modes nearest Γ also stand for the longer waves that the mesh misses, so their shares, and those of the lowest frequencies, depend on the mesh.", "The grains' walls are taken to scatter every phonon. The values by axis within one grain include tunnelling.", "Wavevectors q are in the reciprocal axes of the conventional cell.", "The remaining notes are on the crystal's structure and ground state.", "The gap in r²SCAN is typically 20 to 30% too narrow, by our tests."], "caution": "The crystal's structure or ground state is in some doubt; see the notes after the results.", "values": {"conductivity_W_per_m_K": 11, "conductivity_by_axis_W_per_m_K": {"a": 9.5, "b": 12, "c": 10}, "principal_conductivities_W_per_m_K": [9.5, 11, 12], "isotopically_pure_conductivity_W_per_m_K": 11, "conductivity_in_100_nm_grains_W_per_m_K": 4.6, "conductivity_by_axis_within_one_100_nm_grain_W_per_m_K": {"a": 4.2, "b": 4.9, "c": 4.5}, "frequency_below_which_heat_is_carried_in_100_nm_grains_cm-1": {"50%": 60, "90%": 132}, "percent_of_heat_by_the_lowest_three_branches_in_100_nm_grains": 81, "lattice_thermal_diffusivity_mm2_per_s": 6.7, "isochoric_heat_capacity_MJ_per_m3_K": 1.62, "heat_carriers": {"median_free_path_nm": 150, "median_speed_km_per_s": 2.8, "median_lifetime_ps": 48, "percent_of_heat_capacity_that_carries_half_the_heat": 0.79}, "frequency_below_which_heat_is_carried_cm-1": {"50%": 43, "90%": 80}, "percent_of_heat_by_frequency_cm-1": {"0 to 20": 13, "20 to 40": 29, "40 to 60": 31, "60 to 80": 17, "80 to 100": 3, "100 to 120": 2, "over 120": 5}, "percent_of_heat_by_branch": {"1": 37, "2": 32, "3": 23, "4": 1, "5": 1, "6": 1, "7 to 21": 5}, "modes_that_carry_the_most_heat": [{"branch": 1, "at": "q = (1/9, 0, −1/13)", "equivalent_wavevectors": 2, "frequency_cm-1": 13, "speed_km_per_s": 3.1, "lifetime_ps": 500, "percent_of_heat": 2.4}, {"branch": 3, "at": "q = (0, 1/7, 0)", "equivalent_wavevectors": 2, "frequency_cm-1": 21, "speed_km_per_s": 4.6, "lifetime_ps": 250, "percent_of_heat": 2.3}, {"branch": 2, "at": "q = (0, 1/7, 0)", "equivalent_wavevectors": 2, "frequency_cm-1": 16, "speed_km_per_s": 3.4, "lifetime_ps": 430, "percent_of_heat": 2.1}, {"branch": 1, "at": "q = (0, 1/7, 0)", "equivalent_wavevectors": 2, "frequency_cm-1": 14, "speed_km_per_s": 3.4, "lifetime_ps": 400, "percent_of_heat": 1.9}, {"branch": 2, "at": "q = (1/9, 0, −1/13)", "equivalent_wavevectors": 2, "frequency_cm-1": 17, "speed_km_per_s": 3.3, "lifetime_ps": 270, "percent_of_heat": 1.6}, {"branch": 2, "at": "q = (0, 1/7, 1/13)", "equivalent_wavevectors": 4, "frequency_cm-1": 21, "speed_km_per_s": 2.8, "lifetime_ps": 200, "percent_of_heat": 1.6}, {"branch": 3, "at": "q = (1/9, 1/7, −1/13)", "equivalent_wavevectors": 4, "frequency_cm-1": 36, "speed_km_per_s": 5.2, "lifetime_ps": 67, "percent_of_heat": 1.6}, {"branch": 2, "at": "q = (1/9, 1/7, −1/13)", "equivalent_wavevectors": 4, "frequency_cm-1": 21, "speed_km_per_s": 3.6, "lifetime_ps": 130, "percent_of_heat": 1.5}], "heat_capacity_weighted_anharmonic_linewidth_percent_of_frequency": 0.84, "cubic_forces_at_classical_thermal_displacements_percent_of_harmonic": 17, "four_phonon_percent_of_heat_carrying_phonons_scattering": 6, "tunnelling_percent_of_conductivity": 0}, "structure": {"cell": {"a": 7.628, "b": 10.602, "c": 5.439, "beta": 134.18}, "sites": [["Zn", "2a", 0, 0, 0], ["Al", "2a", 0, 0.4998, 0], ["Al", "2b", 0, 0.7402, 0.5], ["Se", "4c", 0.2345, 0.3641, 0.4903], ["S", "4c", 0.2372, 0.624, 0.9884]], "relaxed_in": "r²SCAN", "starting_structure": "a calculated one from the Materials Project"}, "ground_state": {"method": "r²SCAN", "program": "dft", "energy_above_hull_meV_per_atom": 9, "magnetic_order": "none"}, "notes_on_the_results": {"notes": ["The direction of the lowest principal value lies along a.", "The conductivity would be 7% higher without four-phonon scattering, and unchanged in the relaxation-time approximation.", "Our own correction for the longest sound waves, which phono3py's mesh samples poorly, gives 12% of the conductivity.", "By the fitted force constants, the lowest optical mode at Γ is 91 cm⁻¹, with 49% of its kinetic energy on Se and 36% on Zn; and the lowest mode of the waves that double the cell, at q = (1/2, 1/2, 0), is 61 cm⁻¹, with 42% of its kinetic energy on Se, 29% on Zn, 16% on S and 13% on Al. A mode can be low because its atoms are heavy, so these shares needn't show which atom is held most loosely.", "A separate calculation of its harmonic spectrum, by frozen waves, found no imaginary mode at its own wavevectors.", "The remaining notes are on the crystal's structure and ground state.", "Learned potentials relaxed some other structures of this formula and put them higher, and DFT didn't calculate them, so one may still be lower."]}, "run_times": {"this_property": ["Drawing of randomly displaced supercells: 2 s on 4 vCPUs (AMD EPYC).", "r²SCAN single point, 54 runs: from 8 s (35 atoms, 12 k-points) to 15 s (35 atoms, 24 k-points) on 16 vCPUs (AMD EPYC), summing to 9.8 min.", "r²SCAN single point, 156 runs: from 10 s (21 atoms, 18 k-points) to 29 s (35 atoms, 9 k-points) on 4 vCPUs (AMD EPYC), summing to 48 min.", "r²SCAN DFPT permittivity and Born charges with their ground state (7 atoms, 75 k-points, further k-points of its own for the field's response): 25 s on 16 vCPUs (AMD EPYC).", "phono3py and FourPhonon, phonon Boltzmann transport with three-phonon scattering and randomly sampled four-phonon processes, after a fit of force constants to given forces (7 atoms, 1,638 three-phonon q-points): 6.3 min on 16 vCPUs (AMD EPYC).", "Together these used 7.6 vCPU-hours."]}}